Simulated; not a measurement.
{"material": "amorphous SiO₂/largely crystalline HfO₂ with an oxide layer of 75% Dy and 25% Sr", "family": "dipole layers between amorphous silica and largely crystalline hafnia", "design": {"dopant": "Dy", "codopant": "Sr", "share": 25}, "added_cations_1e14_per_cm2": {"Dy": 5.44, "Sr": 1.81}, "method": "Learned potentials made this structure. NEP89 quenched the two films, and PET-MAD relaxed them, and then, with every mass set to 25 u, melted the middle of the stack at 5000 K, held it at 3200 K for 4.5 ps, cooled it to 1400 K in 9 ps and then to 100 K, and relaxed it. r²SCAN in our DFT code at 500 eV (PAW, Γ point, dipole correction) then relaxed it for up to 12 steps, towards 0.12 eV/Å. Atoms tagged 0 stayed where the potentials put them, and those tagged 2 moved as one body. The undoped stacks' and crystalline oxides' values were calculated beforehand in our DFT code, with the same PAW files. A threshold shift is the vacuum step of a blank, which is the same stack with a layer of HfO₂, less this stack's. The learned potential is poor for open 4f shells, so it melted Y in place of Dy, and only the DFT relaxation tells the two apart. There Dy is trivalent, with its 4f electrons held in the core, so their levels are left out of the gap.", "check_against_measurements": "This method missed its check: for six elements, differences between mean shifts were 0.32 V off, where 0.25 was allowed and predicting no change gives 0.44. That supports a large change's direction, and not its size. The other quantities are unchecked. Measured with Dy alone, in other stacks: about −0.25 V from a 1 nm cap, of which an unknown share reached the interface (Van Elshocht et al., Journal of Vacuum Science and Technology B 27, 209, 2009). Measured with Sr alone, in other stacks: the most negative of five caps of unknown dose (Kirsch et al., Applied Physics Letters, 2008), whose shifts were 0.25 to 0.6 V in size (Sivasubramani et al., VLSI Symposium 2007).", "limits": "There is no silicon channel, gate metal or fixed charge, and the layer was put at the interface by hand. The potentials have no explicit long-range electrostatics. PET-MAD's energies favour large dipoles more than r²SCAN's do, so it probably exaggerates differences between layers. The slab's free faces can set its gap. The melt's height is fixed by an assumed volume for each oxide, which the added thickness mostly repeats.", "note": "This is one small glass. Its step scatters from glass to glass by 0.6 to 1.2 V, depending on the layer, so only the mean of many is a prediction. A state's shares are as our DFT code divides it among the atoms, and another division would give other shares.", "caution": "Some of these results are doubtful; see the notes after them.", "zero_of_the_shifts": "The blank only adds HfO₂ to HfO₂, which should shift nothing, yet its vacuum step lies 0.26 ± 0.05 V from that of the stack with no layer, for an unknown cause. So the zero of these shifts is unsure by about that much, and those from the blank were mostly more negative than the measured ones.", "threshold_shift_of_all_cells_V": {"mean": -0.654, "standard_error": 0.077, "cells": 128, "mean_from_the_stack_with_no_layer": -0.39}, "r2SCAN": {"vacuum_step_hafnia_less_silica_eV": -1.94, "slab_gap_eV": 3.2, "highest_filled_state_shares": {"O": 0.94, "Si": 0.04, "Hf": 0.0, "Dy": 0.0, "Sr": 0.02}, "lowest_empty_state_shares": {"O": 0.46, "Si": 0.0, "Hf": 0.47, "Dy": 0.06, "Sr": 0.0}, "threshold_shift_V": 0.323, "largest_force_left_eV_per_angstrom": 0.554, "dopants": {"Dy": {"effective_coordination_number": 5.15, "oxygen_bond_angstrom": 2.258, "share_of_its_oxygens_on_Si": 0.36, "share_of_its_oxygens_on_Hf": 0.68}, "Sr": {"effective_coordination_number": 4.18, "oxygen_bond_angstrom": 2.464, "share_of_its_oxygens_on_Si": 0.86, "share_of_its_oxygens_on_Hf": 0.0}}, "Si_O_Si_bridges": 41, "oxygens_on_one_Si": 14, "O_O_bonds": 0}, "structure_from_the_learned_potentials": {"cell_angstrom": [10.5, 10.5, 29.0], "elements": "O O O O Si O Si O O O O O Si O O Si Si Si O Si Si O O O Si O Si O O Si O O O Si O O O O O Si Si O O Si O O O O O Si Si O O O O O O Si Si O Si O O O Si Si O O Si O O Si O O Hf Hf O O O O O O O O O Hf Hf O Hf O Hf Hf Hf Hf O O Hf O Hf O O O O O O O O Hf Hf O Hf Hf Hf O O O Hf O O O O O O Hf O Hf O O O O O O Hf Hf O O O Hf O O O O Hf Hf Dy Dy O Sr Dy O Dy O Dy O Dy O O O O O Sr O O", "tags": "1011000011011110101110010000111011011111000100010111010000001110010100101121121211222112121112222122121112122222112222212112111112122121111222121111111111111111111", "positions_angstrom": [[4.802, 7.649, 10.002], [8.443, 6.073, 7.658], [6.525, 5.602, 11.932], [5.504, 9.18, 11.963], [9.724, 2.888, 8.14], [2.887, 0.908, 7.844], [4.263, 3.494, 6.812], [10.034, 6.24, 5.649], [0.368, 8.779, 10.176], [2.288, 2.384, 13.607], [4.219, 4.968, 6.145], [9.513, 6.484, 10.186], [4.396, 3.435, 9.934], [4.192, 5.025, 10.176], [0.678, 7.206, 12.206], [7.697, 0.242, 5.67], [1.358, 3.65, 13.566], [8.454, 5.959, 6.025], [8.025, 2.896, 14.424], [2.002, 6.249, 11.91], [6.956, 4.342, 11.05], [3.634, 6.554, 8.007], [2.22, 6.694, 5.843], [10.287, 3.054, 13.26], [1.938, 1.7, 6.758], [7.77, 4.581, 5.435], [6.352, 8.117, 5.929], [4.83, 7.526, 5.785], [7.545, 4.84, 9.638], [5.233, 9.189, 10.381], [8.125, 3.485, 11.842], [3.028, 2.708, 6.056], [8.899, 8.835, 8.785], [8.906, 5.47, 9.071], [8.655, 2.882, 6.952], [9.231, 1.928, 9.29], [2.3, 6.592, 10.348], [5.84, 3.22, 10.631], [3.537, 2.149, 10.457], [8.794, 3.743, 13.279], [7.491, 9.409, 8.313], [9.236, 10.458, 5.226], [0.541, 7.594, 7.743], [2.941, 0.858, 9.512], [6.641, 9.567, 5.197], [3.904, 3.24, 8.404], [10.012, 4.357, 8.774], [6.609, 9.678, 9.643], [6.643, 8.289, 7.512], [3.754, 6.48, 9.608], [9.022, 6.109, 15.038], [6.012, 5.173, 16.035], [7.672, 0.173, 7.304], [8.898, 8.326, 12.08], [0.144, 10.117, 7.511], [0.609, 8.67, 5.342], [5.844, 3.1, 6.641], [0.024, 8.908, 8.591], [0.727, 7.261, 6.143], [7.322, 1.73, 5.117], [10.012, 7.692, 11.12], [1.634, 4.738, 12.349], [3.262, 6.761, 12.756], [1.306, 0.767, 5.586], [0.179, 10.134, 5.88], [3.557, 7.556, 14.162], [0.671, 2.4, 7.559], [7.694, 3.754, 18.146], [3.73, 6.478, 6.409], [7.495, 7.1, 5.383], [4.041, 10.197, 9.936], [7.357, 3.101, 6.024], [7.648, 5.543, 19.898], [4.794, 0.221, 18.298], [7.484, 7.192, 23.454], [1.494, 5.779, 16.381], [0.08, 6.777, 17.828], [8.632, 1.943, 23.882], [5.1, 2.021, 20.273], [8.958, 3.694, 22.069], [7.494, 9.216, 19.305], [2.297, 9.399, 19.01], [3.382, 5.439, 23.88], [0.984, 3.69, 21.877], [0.945, 8.942, 23.835], [1.045, 0.267, 19.741], [1.192, 3.695, 19.714], [8.633, 8.941, 23.883], [6.391, 3.693, 19.805], [6.233, 3.695, 21.87], [4.088, 8.753, 18.241], [6.155, 0.246, 19.776], [3.871, 5.422, 18.674], [7.484, 3.692, 23.456], [3.388, 8.946, 23.879], [6.192, 8.944, 23.824], [4.824, 8.945, 22.349], [5.375, 2.282, 16.088], [10.076, 8.943, 22.36], [3.387, 1.943, 23.878], [2.793, 7.034, 18.002], [3.703, 3.692, 22.062], [8.899, 5.324, 13.605], [2.844, 6.708, 15.358], [10.234, 0.432, 18.224], [3.708, 7.193, 22.069], [2.481, 4.33, 17.573], [4.823, 1.944, 22.349], [7.487, 0.191, 23.456], [0.943, 1.944, 23.837], [10.075, 1.944, 22.361], [2.237, 3.691, 23.459], [9.077, 2.092, 18.486], [7.833, 7.136, 17.805], [8.956, 7.196, 22.064], [6.187, 5.443, 23.826], [2.237, 7.192, 23.46], [6.234, 7.191, 21.868], [0.986, 7.195, 21.876], [5.145, 5.403, 20.3], [3.707, 0.195, 22.062], [10.301, 5.393, 20.136], [7.532, 1.754, 19.699], [2.242, 0.192, 23.461], [0.047, 0.178, 13.394], [6.678, 7.319, 19.726], [10.323, 2.041, 20.274], [2.455, 5.26, 20.056], [5.063, 3.804, 18.313], [0.939, 5.447, 23.828], [10.48, 6.798, 15.16], [8.63, 5.445, 23.879], [4.821, 5.442, 22.351], [6.939, 3.367, 16.166], [6.191, 1.945, 23.823], [5.06, 8.828, 20.151], [2.189, 1.947, 19.211], [9.035, 5.416, 18.376], [8.333, 1.703, 16.691], [8.96, 0.192, 22.07], [0.986, 0.192, 21.88], [6.235, 0.192, 21.87], [6.192, 7.1, 16.224], [10.071, 5.446, 22.355], [6.799, 7.523, 12.749], [1.266, 7.223, 19.686], [10.32, 3.702, 18.182], [9.924, 0.836, 11.109], [3.909, 2.158, 17.636], [2.709, 8.951, 14.034], [9.78, 1.217, 15.075], [1.632, 0.563, 10.343], [9.344, 8.888, 17.848], [4.98, 8.687, 16.521], [0.425, 8.741, 14.11], [9.886, 9.65, 15.839], [5.185, 7.45, 14.318], [7.83, 7.255, 14.918], [8.836, 5.069, 16.25], [1.207, 4.354, 15.024], [3.125, 0.497, 12.576], [5.323, 6.946, 18.28], [10.37, 8.97, 20.108]]}, "structure_after_r2SCAN": {"cell_angstrom": [10.5, 10.5, 29.0], "elements": "O O O O Si O Si O O O O O Si O O Si Si Si O Si Si O O O Si O Si O O Si O O O Si O O O O O Si Si O O Si O O O O O Si Si O O O O O O Si Si O Si O O O Si Si O O Si O O Si O O Hf Hf O O O O O O O O O Hf Hf O Hf O Hf Hf Hf Hf O O Hf O Hf O O O O O O O O Hf Hf O Hf Hf Hf O O O Hf O O O O O O Hf O Hf O O O O O O Hf Hf O O O Hf O O O O Hf Hf Dy Dy O Sr Dy O Dy O Dy O Dy O O O O O Sr O O", "tags": "1011000011011110101110010000111011011111000100010111010000001110010100101121121211222112121112222122121112122222112222212112111112122121111222121111111111111111111", "positions_angstrom": [[4.714, 7.721, 10.002], [8.443, 6.073, 7.658], [6.455, 5.687, 11.874], [5.645, 9.195, 11.905], [9.724, 2.888, 8.14], [2.887, 0.908, 7.844], [4.263, 3.494, 6.812], [10.034, 6.24, 5.649], [0.435, 8.706, 10.154], [1.727, 2.505, 14.24], [4.219, 4.968, 6.145], [9.439, 6.478, 10.212], [4.419, 3.443, 9.928], [4.291, 5.045, 10.132], [0.681, 7.112, 12.215], [7.697, 0.242, 5.67], [1.161, 3.952, 13.871], [8.454, 5.959, 6.025], [7.458, 3.626, 14.268], [2.036, 6.198, 11.964], [6.92, 4.426, 11.008], [3.634, 6.554, 8.007], [2.22, 6.694, 5.843], [10.048, 3.533, 13.645], [1.938, 1.7, 6.758], [7.77, 4.581, 5.435], [6.352, 8.117, 5.929], [4.83, 7.526, 5.785], [7.463, 4.87, 9.559], [5.211, 9.244, 10.372], [8.229, 3.783, 11.781], [3.028, 2.708, 6.056], [8.904, 8.903, 8.868], [8.879, 5.45, 9.066], [8.655, 2.882, 6.952], [9.198, 1.948, 9.288], [2.312, 6.464, 10.388], [5.849, 3.213, 10.675], [3.468, 2.219, 10.475], [8.58, 4.21, 13.294], [7.491, 9.409, 8.313], [9.236, 10.458, 5.226], [0.541, 7.594, 7.743], [2.899, 0.886, 9.517], [6.641, 9.567, 5.197], [3.904, 3.24, 8.404], [10.012, 4.357, 8.774], [6.57, 9.731, 9.591], [6.643, 8.289, 7.512], [3.758, 6.485, 9.606], [8.957, 6.572, 15.002], [5.923, 5.713, 16.094], [7.672, 0.173, 7.304], [9.055, 8.458, 12.081], [0.144, 10.117, 7.511], [0.609, 8.67, 5.342], [5.844, 3.1, 6.641], [0.024, 8.908, 8.591], [0.727, 7.261, 6.143], [7.322, 1.73, 5.117], [10.066, 7.651, 11.11], [1.707, 4.672, 12.486], [3.255, 6.779, 12.82], [1.306, 0.767, 5.586], [0.179, 10.134, 5.88], [3.531, 7.852, 14.037], [0.671, 2.4, 7.559], [7.737, 4.286, 18.131], [3.73, 6.478, 6.409], [7.495, 7.1, 5.383], [4.016, 10.263, 9.962], [7.357, 3.101, 6.024], [7.711, 6.078, 19.88], [4.959, 0.678, 18.276], [7.562, 7.754, 23.414], [1.501, 6.35, 16.453], [0.09, 7.345, 17.815], [8.71, 2.504, 23.842], [5.159, 2.552, 20.184], [9.036, 4.256, 22.029], [7.588, 9.719, 19.29], [2.347, 10.018, 18.932], [3.46, 6.001, 23.84], [1.063, 4.252, 21.836], [1.024, 9.504, 23.795], [1.053, 0.835, 19.688], [1.246, 4.293, 19.652], [8.712, 9.502, 23.842], [6.456, 4.238, 19.763], [6.311, 4.256, 21.829], [4.123, 9.302, 18.199], [6.297, 0.74, 19.751], [3.906, 5.997, 18.69], [7.563, 4.254, 23.416], [3.466, 9.508, 23.838], [6.27, 9.506, 23.783], [4.902, 9.506, 22.309], [5.429, 2.712, 16.262], [10.154, 9.505, 22.32], [3.465, 2.505, 23.838], [2.8, 7.59, 18.0], [3.782, 4.254, 22.021], [8.763, 5.834, 13.536], [2.816, 7.248, 15.374], [10.286, 0.959, 18.11], [3.786, 7.755, 22.029], [2.43, 4.92, 17.699], [4.902, 2.506, 22.308], [7.566, 0.753, 23.415], [1.021, 2.506, 23.797], [10.153, 2.505, 22.321], [2.315, 4.253, 23.419], [9.159, 2.654, 18.32], [7.859, 7.664, 17.775], [9.035, 7.758, 22.024], [6.265, 6.005, 23.786], [2.315, 7.754, 23.42], [6.312, 7.753, 21.827], [1.064, 7.757, 21.835], [5.236, 6.008, 20.266], [3.785, 0.757, 22.022], [10.366, 5.968, 20.093], [7.604, 2.253, 19.538], [2.32, 0.754, 23.42], [0.09, 0.466, 13.206], [6.713, 7.841, 19.688], [10.35, 2.604, 20.197], [2.53, 5.844, 20.105], [5.088, 4.397, 18.34], [1.018, 6.009, 23.787], [10.429, 7.204, 15.16], [8.708, 6.007, 23.838], [4.899, 6.004, 22.311], [6.889, 3.911, 16.146], [6.269, 2.507, 23.782], [5.129, 9.357, 20.133], [2.217, 2.507, 19.23], [9.039, 5.958, 18.335], [8.616, 2.409, 16.432], [9.038, 0.754, 22.029], [1.064, 0.753, 21.84], [6.313, 0.754, 21.829], [6.129, 7.624, 16.166], [10.149, 6.008, 22.314], [6.839, 7.595, 12.725], [1.3, 7.78, 19.667], [10.358, 4.295, 18.128], [9.648, 0.584, 10.952], [4.041, 2.607, 17.883], [2.643, 9.186, 13.691], [10.223, 1.53, 15.054], [1.558, 0.613, 10.316], [9.434, 9.368, 17.776], [4.873, 9.192, 16.42], [0.377, 8.973, 13.899], [10.157, 9.987, 15.765], [5.154, 7.782, 14.248], [7.8, 7.749, 14.902], [8.75, 5.55, 16.215], [1.256, 4.908, 15.138], [2.624, 0.91, 12.577], [5.348, 7.525, 18.236], [10.432, 9.538, 20.068]]}, "notes_on_the_results": {"known_limit": "Where our DFT code holds a lanthanide's 4f shell in the core, it uses pslibrary's PAW files with an added f projector. That projector was set by agreement with VASP, so a repeat in VASP isn't wholly independent. "}, "run_times": ["melt and quench of 2 cells with the learned potential PET-MAD, 64 runs (163 atoms): 3,008 to 5,317 s each on 4 vCPUs (AMD EPYC, Intel Xeon).", "r²SCAN relaxation in our DFT code, 128 runs (163 atoms): 132 to 800 s each on 16 vCPUs (AMD EPYC, Intel Xeon).", "HSE06 single point in our DFT code, 4 runs (163 atoms): 485 to 1,202 s each on 16 vCPUs (AMD EPYC, Intel Xeon)."]}